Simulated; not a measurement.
{"property": "capture of carriers at a defect's level", "host": "wurtzite GaN", "formula": "GaN", "space_group": "P6_3mc", "defect": "P on a site of N next to an interstitial F", "symbol": "P_N–F_i", "level": "(+1/0)", "series": ["Capture at the levels of P_N–F_i in wurtzite GaN", "Capture at the (+1/0) level of P_N in wurtzite GaN, alone and with a neighbouring defect", "Capture at the (+1/0) level of F_i in wurtzite GaN, alone and with a neighbouring defect"], "method": "Every value is calculated by DFT, and not measured, in our plane-wave PAW DFT code. Each is under its method's name: the screened hybrid HSE06; DD-r²SCAN, which is r²SCAN with a share of 1/ε∞ = 0.184 of unscreened exact exchange; the middle-range hybrid HISS; or plain r²SCAN, whose gap is too narrow. The cell has 156 sites, on r²SCAN's lattice, with one mean-value k-point and smooth cutoffs centred on 510 eV (HSE06 and HISS) and 570 eV (DD-r²SCAN and r²SCAN). Each charge's start came from a search of many sites, shapes and spins in r²SCAN and HSE06, on an earlier build. HSE06 relaxed those starts. To find two states that a downhill path joins, one charge's structure is then given the other charge and relaxed. Each method relaxed both states at those spins, and followed each along the line through the minima, with closed shells kept unpolarised. Lower electronic states were searched for at both minima's structures, and not at the other points. The points take a looser SCF tolerance than the default, which moved a test's energy by under 0.2 meV. Where the carrier leaves its orbital on the defect, the difference of the two curves is extended as a straight line. Levels have Kumagai and Oba's correction (Phys. Rev. B 89, 195205), and count from that method's own band edges. The ions beyond the cell are added, as a second vibration that a point charge displaces, to the relaxation energies, Huang–Rhys factors, light, barriers and cross-sections. Cross-sections follow Alkauskas, Yan and Van de Walle (Phys. Rev. B 90, 075202), on each method's anharmonic curves. All take HSE06's electron–phonon coupling with the bands within 26 meV of the edge, uncorrected for the cell's charge, and a point charge's Sommerfeld factor at HSE06's harmonic mean mass. That analysis is by our own code. There is no spin–orbit coupling, dispersion term, vibrational entropy or narrowing of the gap by vibrations.", "lab_check": {"result": "This kind missed most of the marks that were set before it was compared with measurements. Only its levels passed. The figures are HSE06's, mostly for Si, Ge and GaN, and no gate oxide or silicon nitride was checked.", "levels": "Passed in HSE06 and DD-r²SCAN, and missed in the other two. 55 of 57 were found, and missed by 0.13 eV on average (10% of the gap), and by up to 0.67. DD-r²SCAN's missed by 0.13, HISS's by 0.18 and r²SCAN's by 0.28. Differences within a host missed by 0.14 eV, which is 90% of their mean size, though those over 0.2 eV had the right sign in 93% of pairs. The only three in oxides (Ga₂O₃ and ZnO) were all about 0.4 eV too shallow (34 to 71% of their depth). HSE06's gaps of GaN and AlN are 8% too narrow, and the other hybrids' 5 to 16% too wide. Oxides' gaps may be further off.", "relaxation_energies": "Missed. 20 were too large by 0.17 eV on average (53% of the measured mean), as an offset and not a factor, and the other hybrids' were larger still. In GaN about 0.07 eV of that comes from how the measured ones are defined. Changes within a host were good to 28%, and those over 0.1 eV had the right sign in 96% of pairs. Ten phonon energies were 37% too low, largely as they leave out the ions beyond the cell.", "light": "Missed. All 16 energies were too low, by 0.45 eV on average (17%; DD-r²SCAN's missed by 12% and HISS's by 11%) and by up to 1.3 in ZnO, though changes over 0.2 eV within a host all had the right sign. Ten widths in GaN were within 11% on average, but their order was unreliable.", "cross_sections": "Missed badly. 30 of 44 got a value. The 16 that release under three times their relaxation energy were off by a median factor of 10, and by up to 10⁵. The other 14 were off by a median factor of about 6,000, and by up to 10¹⁰ or more, nearly all too low, as were all 7 at attractive centres.", "barriers": "Missed. The cross-sections' own had a value for only 11, which missed by 0.02 eV on average, or as much as their size. Of the 16 classical barriers on the curves, 8 were under 0.1 eV, and the rest were 0.12 to 2.3 eV. So a high barrier or a small cross-section here doesn't show that the real capture is slow."}, "known_error": "A random sample, of 69 levels of 25 defects, was repeated in HSE06 in a cell about twice as large, at one k-point. In gaps over 2 eV the levels moved by 0.3% of the gap on average, the relaxation energies by 1.5% of their mean and the barriers by 5% of theirs. In narrower gaps those were 1.3%, 7% and 27%, the last mostly in a few cases. Cross-sections typically moved under twofold, but at worst by over 10⁵ (in Ge). By the later, fuller set of those repeats, about one in nine distances between the minima, and one in seven Huang–Rhys factors, moved by 10% or more. Searching 26 crossings in all coordinates changed their barriers by about 20% of their mean, and lowered 5 by over 0.1 eV. In a small cell, VASP's HSE06 repeated 172 sums of the two relaxation energies to 0.3% of their mean in the wider gaps, and to 0.5% in the narrower. In one more it ended in another electronic state, and was 55% higher. A barrier that rests on an extended curve is rough. Searching 61 defects again, with three times the random moves, found a lower state at 7 of their 183 stable charges (4%).", "definitions": "Q is the mass-weighted distance along the straight line from the higher charge's minimum (x = 0) to the lower's (x = 1). A charge's relaxation energy is its energy at the other's structure above its own minimum. Its phonon energy is from the cell's curvature along Q about that minimum, and its Huang–Rhys factor counts the phonons in its relaxation. A barrier on the curves is the least classical energy at which the two states meet, with the carrier at its band's edge. Tunnelling or a crossing off the line can make a real activation energy far lower, and a repulsive centre's field adds to it. Marcus's is (released − λ)²/4λ, for the mean relaxation energy λ, where the two are within twofold. A capture is inverted if it releases more than the final charge's relaxation energy. Light's energies are vertical ones, between the level and that band's edge. They're given where they lie in the gap and both charges keep the carrier on the defect, and don't show that it glows. A width is at half height, for a Gaussian. It takes one vibration along the line for all those in the cell, and so is narrower than they would give wherever soft and stiff ones both take part. A cross-section is for direct capture by many phonons alone, into one final structure, and is the coefficient over √(3kT/m), with the density-of-states mass. It leaves out capture through excited or hydrogen-like states, other vibrations, Auger capture and light, so a real one can be far larger. The carrier is taken to be in its band, though many oxides trap holes by themselves. A host's atom between the sites, with an empty site beside it, has sometimes just swung aside by about 1 Å, with its bonds whole. A small v is a vacancy.", "notes_with_values_in_HSE06_unless_they_name_another_method": ["Some of these results are doubtful; see the notes after them."], "band_gap_eV": {"HSE06": 3.21, "DD-r²SCAN": 3.69, "HISS": 4.06, "r²SCAN": 2.36}, "level_above_valence_band_eV": {"HSE06": 1.78, "DD-r²SCAN": 1.9, "HISS": 2.23, "r²SCAN": 1.04}, "distance_between_the_minima_u½Å": {"HSE06": 6.05, "DD-r²SCAN": 6.02, "HISS": 6.03, "r²SCAN": 6.06}, "longest_move_of_an_atom_Å": {"HSE06": 0.82, "DD-r²SCAN": 0.83, "HISS": 0.84, "r²SCAN": 0.81}, "part_of_each_relaxation_energy_from_ions_beyond_the_cell_eV": 0.14, "states": [{"charge": 1, "net_spin_μB": 0, "structure_in_HSE06": "One F lies between the sites, with 1 P at 1.65 Å, 1 Ga at 1.94 Å and 2 N at 2.44 Å. One P lies 0.41 Å from a 4-fold site of N, with 1 F at 1.65 Å, 4 Ga at 2.21 to 2.85 Å and 1 N at 2.83 Å. Those two atoms are 1.65 Å apart.", "relaxation_energy_eV": {"HSE06": 1.62, "DD-r²SCAN": 1.65, "HISS": 1.93, "r²SCAN": 1.2}, "phonon_energy_meV": {"HSE06": 23, "DD-r²SCAN": 23, "HISS": 24, "r²SCAN": 22}, "Huang_Rhys_factor": {"HSE06": 67.0, "DD-r²SCAN": 66.0, "HISS": 77.0, "r²SCAN": 49.0}}, {"charge": 0, "net_spin_μB": 1, "structure_in_HSE06": "One F lies between the sites, with 1 P at 2.06 Å, 6 Ga at 2.07 to 2.68 Å and 5 N at 2.36 to 2.52 Å. One P lies on a 4-fold site of N, with 1 F at 2.06 Å and 4 Ga at 2.25 to 2.35 Å. Those two atoms are 2.06 Å apart. Only an atom's twelve nearest neighbours are counted, and others may be as near as the last.", "relaxation_is_a_rough_one_from_an_extended_curve_in": "HSE06 and r²SCAN", "relaxation_energy_eV": {"HSE06": 2.15, "DD-r²SCAN": 2.16, "HISS": 2.2, "r²SCAN": 2.12}, "phonon_energy_meV": {"HSE06": 31, "DD-r²SCAN": 31, "HISS": 32, "r²SCAN": 31}, "Huang_Rhys_factor": {"HSE06": 65.0, "DD-r²SCAN": 66.0, "HISS": 66.0, "r²SCAN": 66.0}}], "electron_capture": {"reaction": "P_N–F_i(+1) + e⁻ → P_N–F_i(0)", "centre": "attractive", "energy_released_eV": {"HSE06": 1.43, "DD-r²SCAN": 1.79, "HISS": 1.83, "r²SCAN": 1.33}, "barrier_on_the_curves_eV": {"DD-r²SCAN": 0.04, "HISS": 0.04}, "Marcus's_barrier_eV": {"HSE06": 0.03, "DD-r²SCAN": 0.0, "HISS": 0.01, "r²SCAN": 0.02}, "absorbed_light_that_frees_the_carrier_eV": {"HSE06": 3.05, "DD-r²SCAN": 3.44, "HISS": 3.76}, "doubts_on_the_cross_section": "An attractive centre often captures much faster through its hydrogen-like states.", "direct_multiphonon_cross_section_at_300_K_cm²": {"HSE06": 7.9e-17, "DD-r²SCAN": 1.3e-15, "HISS": 1.3e-15, "r²SCAN": 3.3e-17}, "its_range_among_the_hybrids_in_decades": 1.2, "in_HSE06": {"coupling_eV_per_u½Å": 0.0045, "coupling_taken_at": "P_N–F_i(0)", "Sommerfeld_factor_at_300_K": 7.4, "coefficient_at_300_K_cm³_per_s": 2.1e-09, "cross_section_cm²": {"150 K": 1.4e-17, "450 K": 1.4e-16}, "its_activation_energy_near_300_K_eV": 0.05}}, "hole_capture": {"reaction": "P_N–F_i(0) + h⁺ → P_N–F_i(+1)", "centre": "neutral", "energy_released_eV": {"HSE06": 1.78, "DD-r²SCAN": 1.9, "HISS": 2.23, "r²SCAN": 1.04}, "barrier_on_the_curves_eV": {"HSE06": 0.02, "DD-r²SCAN": 0.05, "HISS": 0.04, "r²SCAN": 0.03}, "Marcus's_barrier_eV": {"HSE06": 0.0, "DD-r²SCAN": 0.0, "HISS": 0.0, "r²SCAN": 0.06}, "emitted_light_eV": {"HSE06": 0.17, "DD-r²SCAN": 0.25, "HISS": 0.29}, "no_cross_section": "No usable electron–phonon coupling was obtained."}, "agreement_between_methods": {"the_level_lies": {"in the gap's upper half": "HSE06, DD-r²SCAN and HISS", "in the gap's lower half": "r²SCAN"}, "the_lower_barrier_on_the_curves_is": {"the hole's": "HSE06 and r²SCAN", "neither, within 0.05 eV or both too high": "DD-r²SCAN and HISS"}, "the_electron's_capture_is": {"not inverted": "HSE06, DD-r²SCAN, HISS and r²SCAN"}, "the_hole's_capture_is": {"inverted": "HSE06, DD-r²SCAN and HISS", "not inverted": "r²SCAN"}, "range_of_λ_among_the_hybrids_as_percent_of_its_mean": 9}, "atoms_in_HSE06": {"orbital_that_takes_the_carrier": "By Löwdin's projections at x = 0.43 and one k-point, which can make like atoms differ, it has 44% on P1 (mostly p), 12% on F1 (mostly p), 9% on N3 (mostly p) and 6% on Ga2 (mostly p), and 4% on the half of the atoms that is furthest from the defect.", "bonds_and_near_distances_that_change_most_Å_from_+1_to_0": ["P1–Ga1 3.132 → 2.349", "Ga6–F1 2.636 → 2.077", "Ga5–F1 2.632 → 2.074", "N4–Ga1 2.407 → 2.876", "F1–P1 1.653 → 2.060", "Ga7–P1 2.850 → 3.181"], "columns": "atom | place at x = 0, in Å from the defect's middle | move to x = 1, in Å | moments at x = 0 and 1, in μB | Bader charges likewise", "nearest_atoms": ["F1 | 0.38 0.22 -0.70 | 0.70 0.41 -0.11 | 0.00 0.13 | -0.88 -0.81", "P1 | -0.38 -0.22 0.70 | -0.03 -0.02 -0.39 | 0.00 0.36 | -0.11 -0.74", "Ga1 | -0.37 -0.21 -2.43 | -0.04 -0.02 0.40 | 0.00 0.06 | 1.74 1.63", "Ga2 | -2.29 -1.31 0.92 | 0.01 0.00 0.10 | 0.00 0.12 | 1.54 1.51", "Ga3 | -0.41 1.96 1.15 | 0.03 -0.07 -0.11 | 0.00 0.01 | 1.54 1.53", "Ga4 | 1.49 -1.34 1.15 | -0.05 0.06 -0.11 | 0.00 0.01 | 1.54 1.53", "N1 | 1.27 -1.21 -2.47 | -0.04 -0.01 0.04 | 0.00 0.01 | -1.67 -1.67", "N2 | -0.41 1.71 -2.47 | -0.03 -0.03 0.04 | 0.00 0.01 | -1.67 -1.67", "Ga5 | 2.78 -0.25 -1.67 | -0.01 0.02 0.02 | 0.00 0.00 | 1.71 1.75", "Ga6 | 1.18 2.54 -1.67 | 0.01 -0.02 0.02 | 0.00 0.00 | 1.71 1.75", "N3 | -1.97 -1.13 2.86 | -0.04 -0.03 0.06 | 0.00 0.08 | -1.65 -1.65", "Ga7 | -0.35 -0.20 3.55 | -0.03 -0.01 -0.06 | 0.00 0.01 | 1.69 1.70", "N4 | -0.38 -0.22 -4.84 | 0.00 0.00 -0.07 | 0.00 0.00 | -1.72 -1.70"]}, "curves_in_HSE06": {"columns": "x | Q in u½Å | the cell's energy in eV above its own minimum, of P_N–F_i(+1) | of P_N–F_i(0). Brackets mark a point that the curve leaves out, as one charge's electrons are changing their state there or before it, and a dash one that wasn't obtained.", "points": ["-0.98 | -5.94 | 2.629 | –", "-0.74 | -4.49 | 1.423 | –", "-0.50 | -3.02 | 0.614 | –", "-0.26 | -1.55 | 0.155 | (2.080)", "0.00 | 0.00 | 0.000 | (1.907)", "0.14 | 0.86 | 0.045 | 1.629", "0.29 | 1.73 | 0.171 | 1.277", "0.43 | 2.59 | 0.362 | 0.911", "0.57 | 3.46 | 0.602 | 0.566", "0.71 | 4.32 | 0.873 | 0.277", "0.86 | 5.19 | 1.163 | 0.076", "1.00 | 6.05 | 1.472 | 0.000", "1.20 | 7.25 | 1.987 | 0.194", "1.34 | 8.10 | (2.532) | 0.649", "1.47 | 8.91 | (3.355) | 1.449", "1.60 | 9.68 | – | 2.651"]}, "host_crystal": {"primitive_cell_Å": ["3.1839 0.0000 0.0000", "-1.5920 2.7574 0.0000", "0.0000 0.0000 5.1846"], "supercell_matrix": [[3, -1, 1], [-2, -3, 2], [1, -2, -2]], "nearest_image_Å": 12.6, "means_over_directions_in_r²SCAN": {"optical_permittivity": 5.43, "static_permittivity": 9.95, "mean_longitudinal_optical_phonon_meV": 91}, "masses_of_one_band_and_valley_in_HSE06": {"electron": {"density_of_states": 0.2, "harmonic_mean": 0.2}, "hole": {"density_of_states": 1.4, "harmonic_mean": 0.51}}}, "notes_on_the_results": {"notes_with_values_in_HSE06_unless_they_name_another_method": ["P_N–F_i(0) is never the lowest charge (a negative U), by at least 0.29 eV: +1 and -1 are equal at 1.50 eV from the valence band's edge.", "In HSE06, DD-r²SCAN, HISS and r²SCAN an atom moves by over 0.6 Å, so one straight vibration describes the change only roughly."]}, "run_times": ["HSE06 relaxation and search for lower electronic states in our DFT code, 3 runs (157 atoms): 21 to 32 s each on one H100.", "HSE06 in our DFT code: both charges' relaxations, the points of both curves, and the searches for lower electronic states (157 atoms): 212 s on one H100.", "HSE06 relaxation of the perfect supercell, and band edges in the primitive cell, in our DFT code (156 atoms): 16 s on one H200.", "HSE06 electron–phonon couplings with the band edges in our DFT code (157 atoms): 160 s on one H100.", "DD-r²SCAN in our DFT code: both charges' relaxations, the points of both curves, and the searches for lower electronic states (157 atoms): 266 s on one H100.", "DD-r²SCAN relaxation of the perfect supercell, and band edges in the primitive cell, in our DFT code (156 atoms): 23 s on one H200.", "HISS in our DFT code: both charges' relaxations, the points of both curves, and the searches for lower electronic states (157 atoms): 304 s on one H100.", "HISS relaxation of the perfect supercell, and band edges in the primitive cell, in our DFT code (156 atoms): 27 s on one H200.", "r²SCAN in our DFT code: both charges' relaxations, the points of both curves, and the searches for lower electronic states (157 atoms): 1,125 s on 32 vCPUs (AMD EPYC 9755).", "r²SCAN relaxation of the perfect supercell, and band edges in the primitive cell, in our DFT code (156 atoms): 24 s on 32 vCPUs (AMD EPYC)."]}